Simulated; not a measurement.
{"formula": "NiSeO3", "space_group": "Pnma", "property": "orbital make-up of the electronic states", "method": {"name": "r²SCAN+U (U = 2.4 eV on Ni), with Löwdin's projections of the states", "program": "our DFT code", "known_error": "In our tests on eleven compounds of Cr to Ni, VASP's U, which acts on other orbitals than our DFT code's, gave the d states 1 to 9 points more of the valence edge, in one made the lowest empty state another band's, and moved the d states' centre up by up to 0.4 eV and the anion's p down by up to 0.6 in the five where those were compared, while another choice of orbitals often changes a share by 10 to 60% of itself."}, "notes": ["Our DFT code projects the states on free atoms' orbitals, made orthogonal by Löwdin's method, and our own script averages over energy, so counts and shares are approximate.", "A shell's centre is the mean energy of the middle 80% of its filled states, over all its element's atoms, and its marks are the means around their 10% and 90% points. Its count includes its share of the bonds, so a formally empty shell has one too.", "What a shell has below the lowest energy that is counted, as in the 2s bands of N, O and F, is left out, so its count can be short.", "Energies are from the valence-band top, and states are counted down to −12 eV. A shell may have gaps between its marks, so its centre is a mean and needn't be a level. Weight in a distant band can pull a mark far out, and the centre too.", "The U lowers the filled states of the shell that it acts on and raises the empty ones, so these figures depend on its size.", "The shares of the highest filled and the lowest empty state are means over any states that are degenerate with them. Those within 0.3 eV can differ, since a flatter band nearby can outweigh that state.", "The rest of the states lies in shells that aren't named, such as most elements' outer s, or in no orbital, as between the atoms. Most metals' empty p shells aren't projected on, so their neighbours' counts and shares take in part of that weight.", "These states are calculated without spin–orbit coupling, which would split Se 4p.", "The remaining notes are on the crystal's structure and ground state.", "A real form can lie above another if it is made at high pressure or temperature. DFT can also misrank two forms, as r²SCAN puts rutile above anatase, and hcp Co above bcc.", "In our tests on oxides of divalent Mn or Ni, the gap in r²SCAN with a U was mostly too narrow, by up to 1.8 eV.", "r²SCAN+U can choose the wrong magnetic order, or give one to a crystal that really has none."], "structure": {"cell": {"a": 5.903, "b": 7.548, "c": 4.949}, "sites": [["Ni", "4a", 0, 0, 0], ["Se", "4c", 0.0212, 0.25, 0.4805], ["O", "4c", 0.0719, 0.25, 0.8237], ["O", "8d", 0.183, 0.0753, 0.361]], "relaxed_in": "r²SCAN+U (U = 2.4 eV on Ni)", "starting_structure": "a calculated one from the Materials Project"}, "values": {"filled_shells": {"Ni 3d": {"electrons_per_atom": 8.2, "centre_eV": -3.01, "lower_mark_eV": -5.4, "upper_mark_eV": -1.3}, "Se 4p": {"electrons_per_atom": 2.1, "centre_eV": -5.19, "lower_mark_eV": -6.9, "upper_mark_eV": -1.2}, "O 2p": {"electrons_per_atom": 5.0, "centre_eV": -3.36, "lower_mark_eV": -6.9, "upper_mark_eV": -0.8}}, "shares_within_0.3_eV_of_the_valence_band_top_percent": {"O 2p": 64, "Se 4p": 12, "Ni 3d": 11, "the rest": 13}, "shares_within_0.3_eV_of_the_conduction_band_bottom_percent": {"Ni 3d": 79, "O 2p": 9, "Se 4p": 6, "the rest": 6}, "shares_of_the_highest_filled_state_percent": {"O 2p": 59, "Se 4p": 16, "Ni 3d": 10, "the rest": 15}, "shares_of_the_lowest_empty_state_percent": {"Ni 3d": 75, "Se 4p": 12, "O 2p": 7, "the rest": 7}}, "ground_state": {"method": "r²SCAN+U", "program": "our DFT code", "energy_above_hull_meV_per_atom": 17, "magnetic_order": "antiferromagnetic"}, "notes_on_the_results": {"notes": ["The remaining notes are on the crystal's structure and ground state.", "The crystal lies 17 meV per atom above another structure of this formula, one from the Materials Project in space group C2/c."]}, "run_times": {"this_property": ["Our DFT code, r²SCAN+U single point with density of states (20 atoms, 100 k-points, 880-point k-mesh for the density of states, spin-polarised): 86 s on 16 vCPUs (AMD EPYC)."]}}